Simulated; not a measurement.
{"formula": "K2NiVSe4", "space_group": "Fddd", "property": "magnetic ground state among collinear orders", "method": {"name": "r²SCAN+rVV10", "program": "dft", "known_error": "On insulators without a U in our tests, it told rightly whether a magnet has a net moment or is an antiferromagnet in 124 of 135, missed measured ordered moments by 0.4 μB on average, and gave an order to 9 of 22 that really have none. Its competing phases and elements may have used any of our builds. Put on one zero, their energies agreed within 0.13 meV per atom in nine of ten, but about one magnetic run in fifty ended in another state."}, "notes": ["The moments are spins alone, and a site's is that within a sphere whose radius is about 0.4 of its atom's shortest bond.", "r²SCAN's large moments can open a gap in a chalcogenide or pnictide of Fe, Co or Ni that is really a metal, as FeSe is, though a real gap may also be over twice as wide."], "caution": "Some of these results are doubtful; see the notes after them.", "structure": {"origin_choice": 2, "cell": {"a": 5.508, "b": 13.255, "c": 23.218}, "sites": [["K", "16g", 0.125, 0.125, 0.3039], ["Ni", "8a", 0.125, 0.125, 0.125], ["V", "8b", 0.125, 0.125, 0.625], ["Se", "32h", 0.1195, 0.273, 0.8194]], "relaxed_in": "r²SCAN+rVV10", "starting_structure": "a calculated one from the Alexandria database"}, "values": {"magnetic_order": "antiferromagnetic", "kind_of_order_is_decided_in_this_method": true, "net_moment_μB_per_formula_unit": 0.0, "site_moments_μB": {"Ni": [0.77, -0.77], "V": [0.22, -0.22], "Se": [0.05, -0.05]}, "list_of_orders": [{"order": "the ground state's order (spins opposed in none of the Ni–Ni pairs at 5.51 Å, all at 6.82 Å and none at 7.18 Å)", "energy_meV_per_magnetic_atom": -24}, {"order": "spins opposed in all of the Ni–Ni pairs at 5.51 Å, 1/4 at 6.82 Å and half at 7.18 Å", "energy_meV_per_magnetic_atom": -15.1}, {"order": "spins opposed in none of the Ni–Ni pairs at 5.51 Å, half at 6.82 Å and none at 7.18 Å", "energy_meV_per_magnetic_atom": -12.5}, {"order": "spins opposed in all of the Ni–Ni pairs at 5.51 Å, 3/4 at 6.82 Å and half at 7.18 Å", "energy_meV_per_magnetic_atom": -9.2}, {"order": "parallel spins", "energy_meV_per_magnetic_atom": 0}]}, "ground_state": {"method": "r²SCAN+rVV10", "program": "dft", "energy_above_hull_meV_per_atom": 5}, "notes_on_the_results": {"notes": ["By their coarse meshes of k-points, the list's energies can be several meV off.", "Spins are parallel out to 5.51 Å, and opposed in all of the Ni–Ni pairs at 6.82 Å and in none at 7.18 Å. The spins form alternating (001) layers, 5.8 Å apart.", "This is the lowest state found from seven collinear starts. The list's distances and energies, per Ni, are from rougher runs with fewer k-points, on the structure relaxed from parallel spins. With the full k-points, and relaxed only where that promised a gain, this state lies 24 meV per Ni below parallel spins. Relaxing this order promised next to no gain, so its structure is the one to which the parallel start relaxed. The list leaves out further states, from −9.1 up."]}}